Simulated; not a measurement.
{"formula": "Er2Ni2Pb", "space_group": "Cmmm", "property": "Bader charges", "method": {"name": "r²SCAN, with Bader's analysis of the density", "program": "our DFT code", "known_error": "In our tests on ten compounds of lanthanides with 4f in the core, our DFT code's charge on the lanthanide was 0.03 to 0.08 e higher than VASP's, and no other element's differed by more."}, "notes": ["A Bader charge is not an oxidation state: in a salt it's usually smaller, and in an alloy it also counts how the atoms share the space.", "Our own script averages the atoms' charges, and gives any maximum of the density on a bond between two like atoms of a non-metal or metalloid to those atoms.", "Electrons between the atoms, as in an electride, count as an atom's unless the density has a maximum there.", "The values leave out spin–orbit coupling.", "The remaining notes are on the crystal's structure and ground state.", "Er is calculated as trivalent, with its 4f electrons held in the core, so their moment and levels are left out. Its PAW file is pslibrary's, regenerated with an added f projector that was set by agreement with VASP.", "The ground state's values with spin–orbit coupling are our DFT code's without it, plus the changes that VASP finds in r²SCAN, since our DFT code can't add it with our PAW files that hold 4f electrons in the core."], "caution": "The crystal's structure or ground state is in some doubt; see the notes after the results.", "structure": {"cell": {"a": 3.943, "b": 14.042, "c": 3.621}, "sites": [["Er", "4i", 0, 0.1409, 0], ["Ni", "4j", 0, 0.2992, 0.5], ["Pb", "2c", 0.5, 0, 0.5]], "relaxed_in": "r²SCAN", "starting_structure": "a calculated one from the Open Quantum Materials Database"}, "values": {"mean_charges_e": {"Er": 1.5, "Ni": -1.0, "Pb": -1.0}, "mean_basin_volumes_Å3": {"Er": 16.4, "Ni": 17.6, "Pb": 32.3}}, "ground_state": {"method": "r²SCAN", "program": "our DFT code", "energy_above_hull_meV_per_atom": 0, "magnetic_order_without_4f_moments": "none"}, "notes_on_the_results": {"notes": ["The remaining notes are on the crystal's structure and ground state.", "Learned potentials relaxed some other structures of this formula and put them higher, and DFT didn't calculate them, so one may still be lower."]}, "run_times": {"this_property": ["Our DFT code, r²SCAN single point with Bader charges (5 atoms, 880 k-points): 28 s on 4 vCPUs (AMD EPYC)."]}}